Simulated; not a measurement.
{"formula": "Co6Si2B", "space_group": "P-62m", "property": "orbital make-up of the electronic states", "method": {"name": "r²SCAN, with Löwdin's projections of the states", "program": "our DFT code", "known_error": "In our tests on 61 crystals, our DFT code and VASP agreed within 0.05 eV on a centre and 1 point on a share nine times in ten, but another choice of orbitals often changes a share by 10 to 60% of itself, and typically moves a centre by 0.1 eV, or by 0.3 for an early metal's d and 0.7 for a metal's p."}, "notes": ["Our DFT code projects the states on free atoms' orbitals, made orthogonal by Löwdin's method, and our own script averages over energy, so counts and shares are approximate.", "A shell's centre is the mean energy of the middle 80% of its filled states, over all its element's atoms, and its marks are the means around their 10% and 90% points. Its count includes its share of the bonds, so a formally empty shell has one too.", "Energies are from the Fermi level, and states are counted down to −12 eV, or −17 for Si 3p and B 2p. A shell may have gaps between its marks, so its centre is a mean and needn't be a level. Weight in a distant band can pull a mark far out, and the centre too.", "Densities of states are of both spins, and are converged to about 5%, except beside narrow peaks and in dips. Those at the Fermi level are averaged over about 0.1 eV, so beside a steep edge they take in its tail.", "The rest of the states lies in shells that aren't named, such as most elements' outer s, or in no orbital, as between the atoms. Most metals' empty p shells aren't projected on, so their neighbours' counts and shares take in part of that weight.", "The remaining notes are on the crystal's structure and ground state.", "r²SCAN puts the magnetic metals Cr, Fe and Co too low in energy beside many of their compounds, so one that has been made can seem unstable, most of all where that element is among its competing phases.", "r²SCAN can give a metal moments that are too large, or that the real one lacks, and can choose the wrong order."], "caution": "The crystal's structure or ground state is in some doubt; see the notes after the results.", "values": {"filled_shells": {"Co 3d": {"electrons_per_atom": 7.9, "centre_eV": -2.51, "lower_mark_eV": -4.9, "upper_mark_eV": -0.7}, "Si 3p": {"electrons_per_atom": 3.1, "centre_eV": -5.06, "lower_mark_eV": -8.4, "upper_mark_eV": -2.0}, "B 2p": {"electrons_per_atom": 2.8, "centre_eV": -4.82, "lower_mark_eV": -7.4, "upper_mark_eV": -2.1}}, "states_at_the_fermi_level_per_eV_per_atom": 0.49, "mean_states_per_eV_per_atom_in_ranges_from_the_fermi_level": {"−1.5 to 0 eV": 1.03, "−0.3 to 0 eV": 0.61, "0 to 0.3 eV": 0.5, "0 to 1.5 eV": 0.6}, "shares_at_the_fermi_level_percent": {"Co 3d": 88, "Si 3p": 4, "B 2p": 3, "the rest": 6}, "states_at_the_fermi_level_per_eV_per_atom_of_its_element": {"Co 3d": 0.65, "Si 3p": 0.091, "B 2p": 0.12}}, "structure": {"cell": {"a": 6.212, "c": 2.705}, "sites": [["Co", "3f", 0.244, 0, 0], ["Co", "3g", 0.6073, 0, 0.5], ["Si", "2c", "1/3", "2/3", 0], ["B", "1b", 0, 0, 0.5]], "relaxed_in": "r²SCAN", "starting_structure": "a calculated one from the Alexandria database"}, "ground_state": {"method": "r²SCAN", "program": "our DFT code", "energy_above_hull_meV_per_atom": 44, "magnetic_order": "antiferromagnetic"}, "notes_on_the_results": {"notes": ["Within 1.5 eV of the Fermi level the density of states, per eV and atom and averaged over about 0.1 eV, is highest (1.62) at the lower end of that range. Within 1.5 eV of the Fermi level it is lowest (0.28) at the upper end of that range.", "The remaining notes are on the crystal's structure and ground state.", "In its magnetic order, a distortion strains the crystal by up to 1.3% and shifts atoms by up to 0.09 Å, which is averaged out in the structure that is given."]}, "run_times": {"this_property": ["Our DFT code, r²SCAN single point with density of states (18 atoms, 312 k-points, 1,584-point k-mesh for the density of states, spin-polarised): 3.8 min on 16 vCPUs (AMD EPYC)."]}}